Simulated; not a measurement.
{"formula": "Ca2FeAsO6", "space_group": "P4mm", "property": "relaxed structure and formation energy", "method": {"name": "r²SCAN+U (U = 2.5 eV on Fe)", "program": "dft", "known_error": "On oxides and halides with a U in our tests, it missed measured formation enthalpies by 0.03 eV per atom and volumes by 1% on average. Its competing phases and elements may have used any of our builds. Put on one zero, their energies agreed within 0.13 meV per atom in nine of ten, but about one magnetic run in fifty ended in another state."}, "notes": ["A learned potential took the relaxation's first steps, and DFT finished it. No distortion of lower symmetry was looked for, except any that an order of spins or orbitals brings, so the crystal may be unstable against one.", "The hull is built from a list of measured and predicted phases of these elements, in the same method. Most of those were relaxed by a learned potential and then loosely by DFT, which in a few left the potential's cell as it was.", "The energies of the metals with a U, and of O₂, F₂ and Cl₂, each have a shift that is fitted to measured formation enthalpies.", "A label such as O1 counts that element's sites, in the structure's order.", "The formation energy is relative to fcc Ca, Fe's fitted energy, black As (not its usual form) and O₂'s fitted energy.", "Our list of phases has no other structure of this formula, so none was compared.", "Its gap is called direct or indirect in the zone of the magnetic cell, which is twice as large as the crystal's primitive cell and folds its bands.", "In our tests on oxides, the gap in r²SCAN with a U missed measured ones by 0.5 eV on average, and was about as often too wide as too narrow.", "r²SCAN+U can choose the wrong magnetic order, or give one to a crystal that really has none."], "values": {"formation_energy_eV_per_atom": -2.323, "energy_above_hull_meV_per_atom": 126, "band_gap_eV": 2.68, "gap_is_direct": false, "least_direct_gap_eV": 2.8, "density_g_per_cm3": 4.25, "volume_Å3_per_atom": 11.98, "magnetic_order": "antiferromagnetic", "kind_of_order_is_decided_in_this_method": true, "net_moment_μB_per_formula_unit": 0.0, "dimensions_of_bonding": 3, "is_polar": true, "nearest_neighbours_Å": {"As–O": 1.71, "Fe–O": 1.84, "Ca–O": 2.38}, "neighbours": {"Ca": "8 O (4 at 2.38, 2 at 2.64 and 2 at 2.70 Å)", "Fe": "5 O (1 at 1.84 and 4 at 1.98 Å) [FeO₅ square pyramid]", "As": "5 O (1 at 1.71 and 4 at 1.79 Å) [AsO₅ square pyramid]", "O1": "1 Fe at 1.84 Å and 4 Ca at 2.64 Å", "O2": "1 As at 1.71 Å and 4 Ca at 2.70 Å", "O3": "1 As at 1.79 Å, 1 Fe at 1.98 Å (As–O–Fe 148°) and 2 Ca at 2.38 Å"}, "shortest_distances_of_other_pairs_Å": {"Ca–Fe": 3.31, "Ca–Ca": 3.63}, "lowest_mixture_of_other_formulas": [{"formula": "Ca3(AsO4)2", "space_group": "R3", "share_of_atoms": 0.65, "formation_energy_eV_per_atom": -2.587, "structure_is_from": "the Materials Project"}, {"formula": "CaFe2O4", "space_group": "Pnma", "share_of_atoms": 0.35, "formation_energy_eV_per_atom": -2.192, "structure_is_from": "the Materials Project"}], "energy_above_that_mixture_meV_per_atom": 126}, "structure": {"cell": {"a": 5.131, "c": 4.551}, "sites": [["Ca", "2c", 0.5, 0, 0], ["Fe", "1a", 0, 0, 0.4586], ["As", "1b", 0.5, 0.5, 0.4426], ["O", "1a", 0, 0, 0.862], ["O", "1b", 0.5, 0.5, 0.8179], ["O", "4d", 0.2627, 0.2627, 0.3371]], "relaxed_in": "r²SCAN+U (U = 2.5 eV on Fe)", "before_relaxation": {"source": "a calculated one from the Alexandria database", "space_group": "P4mm", "cell": {"a": 5.178, "c": 4.7}, "sites": [["Ca", "2c", 0.5, 0, 0], ["Fe", "1a", 0, 0, 0.4554], ["As", "1b", 0.5, 0.5, 0.4349], ["O", "1a", 0, 0, 0.8483], ["O", "1b", 0.5, 0.5, 0.8048], ["O", "4d", 0.2617, 0.2617, 0.3245]]}}, "notes_on_the_results": {"notes": ["Through its 8 O, Ca shares faces with 4 Ca, edges with 2 Fe and 2 As, and corners with 4 Ca, 2 Fe and 2 As. Through its 5 O, Fe shares edges with 4 Ca, and corners with 4 Ca and 4 As. Through its 5 O, As shares edges with 4 Ca, and corners with 4 Ca and 4 Fe.", "Occupations of the d shells' natural orbitals, out of 1 for each spin, with U = 2.5 eV on Fe: Fe, majority 1.00, 0.99 × 3, 0.98 and minority 0.26, 0.22, 0.14 × 2, 0.10."]}, "run_times": {"relaxation_and_ground_state": ["The learned potential PET-OMat, first guess at the structure, which DFT may not use (10 atoms): 14 s on 4 vCPUs (AMD EPYC).", "r²SCAN+U single point, 13 runs (spin-polarised): from 9 s (10 atoms, 108 k-points, light settings) to 22 s (20 atoms, 54 k-points, light settings) on 4 vCPUs (AMD EPYC), summing to 3.0 min.", "r²SCAN+U single point (20 atoms, 192 k-points, spin-polarised): 13 s on 16 vCPUs (AMD EPYC).", "r²SCAN+U relaxation (10 atoms, 5×5×5 k-mesh, spin-polarised, 7 steps): 24 s on 4 vCPUs (AMD EPYC).", "r²SCAN+U relaxation (20 atoms, 75 k-points, spin-polarised, 6 steps): 14 s on 16 vCPUs (AMD EPYC).", "r²SCAN+U single point (10 atoms, 5×5×5 k-mesh, light settings): 9 s on 4 vCPUs (AMD EPYC).", "r²SCAN+U single point with band energies, 2 runs (20 atoms, 192 k-points, spin-polarised): 14 s (bands at 10 k-points) and 23 s (bands at 34 k-points) on 16 vCPUs (AMD EPYC).", "Together these used 32 vCPU-minutes."]}}